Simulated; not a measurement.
{"formula": "Ti6ZnIn5", "space_group": "Cmmm", "property": "orbital make-up of the electronic states", "method": {"name": "r²SCAN, with Löwdin's projections of the states", "program": "our DFT code", "known_error": "In our tests on 61 crystals, our DFT code and VASP agreed within 0.05 eV on a centre and 1 point on a share nine times in ten, but another choice of orbitals often changes a share by 10 to 60% of itself, and typically moves a centre by 0.1 eV, or by 0.3 for an early metal's d and 0.7 for a metal's p."}, "notes": ["Our DFT code projects the states on free atoms' orbitals, made orthogonal by Löwdin's method, and our own script averages over energy, so counts and shares are approximate.", "The remaining notes are on the crystal's structure and ground state.", "r²SCAN can give a metal moments that are too large, or that the real one lacks, and can choose the wrong order."], "caution": "The crystal's structure or ground state is in some doubt; see the notes after the results.", "structure": {"cell": {"a": 4.167, "b": 12.512, "c": 8.569}, "sites": [["Ti", "4k", 0, 0, 0.2435], ["Ti", "8n", 0, 0.3357, 0.244], ["Zn", "2b", 0.5, 0, 0], ["In", "2c", 0.5, 0, 0.5], ["In", "4i", 0, 0.1612, 0], ["In", "4j", 0, 0.167, 0.5]], "relaxed_in": "r²SCAN", "starting_structure": "a calculated one from the Alexandria database"}, "values": {"filled_shells": null, "shares_at_the_fermi_level_percent": null}, "ground_state": {"method": "r²SCAN", "program": "our DFT code", "energy_above_hull_meV_per_atom": 6, "magnetic_order": "ferrimagnetic", "kind_of_order_is_decided_in_this_method": false}, "notes_on_the_results": {"notes": ["A run for this analysis departs from the ground state's: a moment differs by 0.77 μB. So one of the two isn't converged, or they are in different states. For that reason its figures, which follow, don't count as the crystal's values. Filled states per atom, of the shells that this analysis covers, with their centre, and in brackets their mean energies around the 10% and the 90% mark: Ti 3d, 2.9 electrons at −1.38 eV (−3.78 to −0.26); Zn 3d, 9.9 electrons at −7.28 eV (−7.47 to −7.13); In 5s, 1.1 electrons at −6.32 eV (−8.90 to −2.91); In 5p, 2.6 electrons at −3.11 eV (−7.06 to −1.02). Energies are from the Fermi level, and states are counted down to −17 eV. A shell may have gaps between its marks, and a little weight in a distant band can pull either one far out.", "A run for this analysis departs from the ground state's: a moment differs by 0.77 μB. So one of the two isn't converged, or they are in different states. For that reason its figures, which follow, don't count as the crystal's values. States at the Fermi level, per eV and per atom of each element: Ti 3d 0.580, Zn 3d 0.007, In 5s 0.004 and In 5p 0.069. So the states there are 85% Ti 3d, 8% In 5p and 6% in other orbitals. All the states, of both spins, per eV and atom: 0.340 at the Fermi level. Below it they average 0.628 over 0.3 eV and 0.762 over 1.5 eV, and above it 0.547 and 0.904. Averaged over about 0.1 eV, the curve that gives those means has 0.613 at its own Fermi level, so the figures at the Fermi level depend much on how the states are smeared and sampled. Within 1.5 eV of the Fermi level, and averaged over about 0.1 eV, that density is highest (1.58) at the upper end of that range. It is lowest (0.51) at +0.10 eV.", "The remaining notes are on the crystal's structure and ground state.", "The magnetic order is undecided, since the lowest states are too close to rank with confidence.", "In its magnetic order, a distortion shifts atoms by up to 0.01 Å, which is averaged out in the structure that is given."]}, "run_times": {"this_property": ["Our DFT code, r²SCAN single point with density of states, 2 runs (12 atoms, 2,312-point k-mesh for the density of states, spin-polarised): 6.0 min (324 k-points) and 10 min (1,372 k-points) on 16 vCPUs (AMD EPYC)."]}}